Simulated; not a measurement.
{"formula": "ThFeAsN", "space_group": "P4/nmm", "property": "effective masses", "method": {"name": "r²SCAN without spin–orbit coupling or phonons, as the bare bands' conductivity masses, averaged over each edge's carriers at 300 K", "program": "The DFT code and BoltzTraP2 26.3.1", "known_error": "We have no test on magnets or on the bands of thorium, whose masses depend strongly on the functional."}, "notes": ["A carrier's mass is the harmonic mean over directions.", "The distance to the next band is the least at one k-point, among the states within 0.1 eV of the edge.", "The masses are averaged over magnetic domains.", "The moments are held in their order, which a real crystal may have lost at 300 K. Another order, even of nearly the same energy, can halve or double a heavy mass.", "In reality an actinide's 5f bands are much changed by spin–orbit coupling and by correlation, which are left out, so the figures for any edge that is made of them are only a rough guide.", "The remaining notes are on the crystal's structure and ground state.", "In square sheets of Fe in tetrahedra, r²SCAN gives moments that are too large, and often a gap. Real crystals with such sheets are mostly metals, with smaller moments or, as in FeSe and LiFeAs, no magnetic order.", "r²SCAN can choose the wrong magnetic order, or give one to a crystal that really has none."], "caution": "Some of these results are doubtful; see the notes after them.", "structure": {"origin_choice": 2, "cell": {"a": 4.059, "c": 8.803}, "sites": [["Th", "2c", 0.25, 0.25, 0.3683], ["Fe", "2a", 0.75, 0.25, 0], ["As", "2c", 0.25, 0.25, 0.8445], ["N", "2b", 0.75, 0.25, 0.5]], "relaxed_in": "r²SCAN", "starting_structure": "a calculated one from the Open Quantum Materials Database"}, "values": {"electron_mass_mₑ": 0.72, "electron_masses_by_direction_mₑ": {"in the ab plane": 0.54, "along c": 2.1}, "electron_density_of_states_mass_mₑ": 0.9, "effective_density_of_conduction_states_at_300_K_per_cm3": 2.1e+19, "distance_to_the_next_conduction_band_of_its_spin_eV": 0.29, "hole_mass_mₑ": 0.67, "hole_masses_by_direction_mₑ": {"in the ab plane": 0.45, "along c": 14}, "hole_density_of_states_mass_mₑ": 1.5, "effective_density_of_valence_states_at_300_K_per_cm3": 4.6e+19, "distance_to_the_next_valence_band_of_its_spin_eV": 0.65}, "ground_state": {"method": "r²SCAN", "program": "dft", "energy_above_hull_meV_per_atom": 0, "magnetic_order": "antiferromagnetic"}, "notes_on_the_results": {"notes": ["HSE06 puts a band edge in another valley, so the masses may differ from these.", "The gap of these bands, 0.29 eV, is well under HSE06's, 1.02, but HSE06 can overstate the gaps of such compounds, so either may be the nearer.", "The real crystal may be a metal, without these band edges.", "The magnetic cell is twice as large as the crystal's primitive cell. That folds the bands, so the next band can be the same one, brought from another wavevector.", "The remaining notes are on the crystal's structure and ground state.", "In its magnetic order, a distortion strains the crystal by up to 0.8%, which is averaged out in the structure that is given."]}, "run_times": {"this_property": ["r²SCAN single point with band energies, 6 runs (16 atoms, 147 k-points, spin-polarised): from 23 s (bands at 40 k-points) to 62 s (bands at 253 k-points) on 16 vCPUs (AMD EPYC), summing to 4.9 min.", "BoltzTraP2, band interpolation and Boltzmann transport (16 atoms, 8 bands, 721 irreducible k-points): 15 s on 4 vCPUs (AMD EPYC).", "Together these used 80 vCPU-minutes."]}}